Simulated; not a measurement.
{"material": "amorphous SiO₂/largely crystalline HfO₂ with an oxide layer of 75% Nb and 25% Zr", "family": "dipole layers between amorphous silica and largely crystalline hafnia", "design": {"dopant": "Nb", "codopant": "Zr", "share": 25}, "added_cations_1e14_per_cm2": {"Nb": 5.44, "Zr": 1.81}, "method": "Learned potentials made this structure. NEP89 quenched the two films, and PET-MAD relaxed them, and then, with every mass set to 25 u, melted the middle of the stack at 5000 K, held it at 3200 K for 4.5 ps, cooled it to 1400 K in 9 ps and then to 100 K, and relaxed it. r²SCAN at 500 eV (PAW, Γ point, dipole correction) then relaxed it for up to 12 steps, towards 0.12 eV/Å. Atoms tagged 0 stayed where the potentials put them, and those tagged 2 moved as one body. The undoped stacks' and crystalline oxides' values were calculated beforehand in the DFT code, with the same PAW files. A threshold shift is the vacuum step of a blank, which is the same stack with a layer of HfO₂, less this stack's.", "check_against_measurements": "This method missed its check: for six elements, differences between mean shifts were 0.32 V off, where 0.25 was allowed and predicting no change gives 0.44. That supports a large change's direction, and not its size. The other quantities are unchecked. No measured shift was compared for Nb. No measured shift was compared for Zr.", "limits": "There is no silicon channel, gate metal or fixed charge, and the layer was put at the interface by hand. The potentials have no explicit long-range electrostatics. PET-MAD's energies favour large dipoles more than r²SCAN's do, so it probably exaggerates differences between layers. The slab's free faces can set its gap. The melt's height is fixed by an assumed volume for each oxide, which the added thickness mostly repeats.", "note": "This is one small glass. Its step scatters from glass to glass by 0.6 to 1.2 V, depending on the layer, so only the mean of many is a prediction. A state's shares are as the DFT code divides it among the atoms, and another division would give other shares.", "zero_of_the_shifts": "The blank only adds HfO₂ to HfO₂, which should shift nothing, yet its vacuum step lies 0.26 ± 0.05 V from that of the stack with no layer, for an unknown cause. So the zero of these shifts is unsure by about that much, and those from the blank were mostly more negative than the measured ones. This layer's mean shift is negative from the blank and positive from the stack with no layer, so the calculation doesn't show which way it moves a threshold.", "threshold_shift_of_all_cells_V": {"mean": -0.156, "standard_error": 0.06, "cells": 126, "mean_from_the_stack_with_no_layer": 0.112}, "r2SCAN": {"vacuum_step_hafnia_less_silica_eV": -1.526, "slab_gap_eV": 3.245, "highest_filled_state_shares": {"Si": 0.0, "O": 0.95, "Hf": 0.05, "Nb": 0.0, "Zr": 0.0}, "lowest_empty_state_shares": {"Si": 0.0, "O": 0.32, "Hf": 0.05, "Nb": 0.62, "Zr": 0.01}, "threshold_shift_V": -0.407, "largest_force_left_eV_per_angstrom": 0.08, "dopants": {"Nb": {"effective_coordination_number": 4.77, "oxygen_bond_angstrom": 1.94, "share_of_its_oxygens_on_Si": 0.23, "share_of_its_oxygens_on_Hf": 0.65}, "Zr": {"effective_coordination_number": 5.27, "oxygen_bond_angstrom": 2.099, "share_of_its_oxygens_on_Si": 0.36, "share_of_its_oxygens_on_Hf": 0.82}}, "Si_O_Si_bridges": 39, "oxygens_on_one_Si": 18, "O_O_bonds": 0}, "structure_from_the_learned_potentials": {"cell_angstrom": [10.5, 10.5, 30.0], "elements": "Si O O O O Si Si O O O Si O Si O O Si Si O Si Si O O O O O O O Si O O Si O O O O O O O Si O Si Si O O Si O Si O O O O Si O O O O Si O O O Si O O Si O O Si O O Si Si Si O Hf Hf O O O O O O O O Hf O Hf O O O O O Hf O Hf O Hf O O O O O Hf Hf O O Hf Hf O O O O O Hf Hf O O O O Hf Hf O O O O Hf Hf O O O O Hf Hf O O Hf Hf O Hf Hf O O O Hf O Nb Nb O O O O O O Nb O Nb O O O Zr O O O O Nb Nb Zr O O O O O", "tags": "000001011011011100101010101100101100001101100101011011011110000110100100221222121111112221212121122121112212111222111122122112111222222112212211111111111111111111111111111", "positions_angstrom": [[2.89, 8.423, 5.963], [7.888, 6.806, 6.312], [8.286, 2.009, 7.29], [9.665, 8.575, 5.815], [4.387, 8.602, 5.388], [6.196, 6.617, 16.906], [6.776, 9.222, 8.845], [4.06, 3.064, 10.12], [0.762, 8.453, 12.518], [8.072, 8.752, 7.981], [3.198, 10.043, 14.017], [9.88, 7.525, 10.352], [1.938, 3.24, 7.03], [7.251, 10.3, 9.922], [6.29, 8.928, 14.176], [9.148, 6.07, 10.074], [1.843, 8.073, 8.504], [3.144, 2.26, 6.551], [6.248, 6.873, 10.731], [1.388, 6.0, 6.505], [6.394, 2.058, 10.678], [4.971, 0.527, 5.798], [4.085, 9.5, 12.784], [1.742, 9.541, 5.606], [10.034, 4.977, 10.926], [8.966, 5.626, 8.5], [7.662, 6.084, 10.72], [0.994, 4.837, 17.071], [0.643, 9.047, 7.963], [0.4, 2.81, 6.726], [0.003, 1.178, 10.365], [2.182, 4.626, 6.268], [4.412, 7.044, 13.461], [3.31, 2.468, 15.605], [7.006, 9.18, 5.553], [5.868, 2.868, 6.242], [1.496, 6.551, 8.037], [10.315, 5.756, 6.208], [5.25, 8.363, 13.077], [6.244, 8.018, 11.878], [8.16, 8.385, 6.387], [7.513, 0.949, 11.061], [9.044, 1.57, 11.023], [10.125, 0.452, 6.336], [8.85, 5.644, 6.876], [1.345, 2.075, 10.72], [0.329, 9.528, 6.426], [1.901, 8.209, 10.103], [4.987, 1.571, 8.302], [10.183, 5.344, 16.26], [4.263, 10.48, 15.17], [9.874, 1.693, 7.307], [0.186, 10.124, 10.73], [7.27, 0.325, 12.527], [2.157, 7.042, 5.528], [1.824, 6.042, 13.089], [7.494, 10.017, 13.928], [2.248, 4.43, 11.276], [6.172, 7.817, 9.435], [5.635, 9.435, 7.718], [4.702, 1.822, 6.709], [6.578, 3.609, 8.604], [3.113, 8.473, 7.58], [0.516, 8.554, 10.939], [2.356, 8.994, 14.953], [1.97, 3.516, 8.615], [2.415, 3.241, 10.162], [10.328, 1.296, 8.792], [8.047, 4.34, 6.412], [5.5, 2.625, 9.452], [7.188, 3.207, 7.134], [5.518, 9.542, 6.105], [3.508, 2.139, 22.784], [0.007, 0.669, 24.177], [0.415, 9.506, 14.162], [7.004, 2.139, 22.789], [5.253, 4.626, 24.554], [5.259, 7.068, 24.605], [0.665, 3.393, 13.739], [5.26, 9.876, 24.55], [7.312, 0.482, 15.232], [8.715, 3.515, 21.022], [6.857, 8.803, 19.119], [3.513, 10.413, 20.586], [0.886, 5.563, 18.545], [5.399, 2.066, 18.861], [0.005, 4.667, 22.597], [0.002, 7.39, 22.792], [0.013, 9.918, 22.593], [10.372, 8.362, 15.798], [1.76, 9.873, 24.548], [0.461, 9.728, 17.305], [3.505, 4.668, 22.599], [3.695, 4.657, 20.386], [0.006, 2.142, 22.791], [5.237, 7.57, 19.413], [1.939, 8.239, 17.499], [3.506, 7.388, 22.795], [8.754, 4.626, 24.553], [7.12, 3.417, 19.019], [7.01, 7.386, 22.786], [8.68, 2.16, 19.458], [9.292, 6.763, 15.31], [1.905, 3.619, 20.711], [1.76, 1.815, 24.601], [3.508, 0.669, 24.176], [4.097, 4.172, 16.434], [8.752, 7.071, 24.612], [5.106, 7.861, 17.198], [8.739, 0.766, 20.87], [10.203, 0.729, 18.651], [3.512, 9.913, 22.594], [7.006, 5.92, 24.181], [8.754, 3.256, 23.079], [5.271, 3.459, 20.84], [3.603, 9.003, 19.128], [5.411, 0.71, 20.584], [1.047, 3.15, 17.022], [7.005, 0.671, 24.18], [8.755, 8.506, 23.077], [3.459, 1.638, 19.457], [1.753, 4.623, 24.553], [8.76, 9.879, 24.545], [5.386, 6.014, 20.744], [1.532, 1.984, 18.97], [1.755, 8.504, 23.077], [4.893, 0.444, 17.566], [1.492, 0.726, 20.558], [6.475, 6.14, 18.465], [5.254, 1.82, 24.607], [5.255, 3.259, 23.079], [5.259, 8.504, 23.078], [1.75, 7.065, 24.607], [7.006, 9.916, 22.596], [0.001, 5.919, 24.183], [7.054, 4.889, 20.374], [2.074, 0.392, 17.526], [1.757, 3.257, 23.077], [3.503, 5.918, 24.184], [0.037, 8.613, 18.993], [8.754, 1.819, 24.606], [7.007, 4.664, 22.598], [10.318, 9.951, 20.524], [4.023, 3.897, 18.467], [1.82, 7.539, 19.347], [10.479, 4.888, 20.399], [5.727, 2.787, 16.837], [5.581, 2.245, 14.028], [8.924, 9.285, 13.861], [8.916, 5.827, 20.159], [0.206, 0.526, 15.592], [9.613, 5.896, 13.531], [3.673, 5.54, 12.503], [5.0, 5.874, 11.05], [5.637, 1.411, 15.519], [8.663, 8.812, 21.016], [7.192, 0.885, 18.912], [4.068, 4.368, 13.689], [3.707, 9.469, 17.009], [10.39, 3.292, 19.226], [5.283, 8.802, 21.039], [7.575, 7.013, 16.158], [1.993, 0.594, 13.665], [7.045, 10.031, 20.443], [0.452, 4.918, 12.636], [1.449, 2.149, 15.152], [3.397, 6.448, 19.299], [1.202, 6.294, 20.765], [5.443, 5.522, 16.027], [1.786, 8.757, 20.894], [2.39, 5.216, 16.369]]}, "structure_after_r2SCAN": {"cell_angstrom": [10.5, 10.5, 30.0], "elements": "Si O O O O Si Si O O O Si O Si O O Si Si O Si Si O O O O O O O Si O O Si O O O O O O O Si O Si Si O O Si O Si O O O O Si O O O O Si O O O Si O O Si O O Si O O Si Si Si O Hf Hf O O O O O O O O Hf O Hf O O O O O Hf O Hf O Hf O O O O O Hf Hf O O Hf Hf O O O O O Hf Hf O O O O Hf Hf O O O O Hf Hf O O O O Hf Hf O O Hf Hf O Hf Hf O O O Hf O Nb Nb O O O O O O Nb O Nb O O O Zr O O O O Nb Nb Zr O O O O O", "tags": "000001011011011100101010101100101100001101100101011011011110000110100100221222121111112221212121122121112212111222111122122112111222222112212211111111111111111111111111111", "positions_angstrom": [[2.89, 8.423, 5.963], [7.888, 6.806, 6.312], [8.286, 2.009, 7.29], [9.665, 8.575, 5.815], [4.387, 8.602, 5.388], [6.348, 6.956, 16.723], [6.776, 9.222, 8.845], [4.073, 3.07, 10.112], [0.693, 8.452, 12.485], [8.072, 8.752, 7.981], [3.297, 10.266, 13.778], [9.843, 7.579, 10.297], [1.938, 3.24, 7.03], [7.279, 10.317, 9.892], [6.275, 9.026, 14.153], [9.17, 6.089, 10.05], [1.843, 8.073, 8.504], [3.144, 2.26, 6.551], [6.305, 6.885, 10.748], [1.388, 6.0, 6.505], [6.399, 2.052, 10.664], [4.971, 0.527, 5.798], [4.208, 9.661, 12.583], [1.742, 9.541, 5.606], [10.117, 5.014, 10.837], [8.966, 5.626, 8.5], [7.694, 6.066, 10.716], [1.125, 5.218, 16.816], [0.643, 9.047, 7.963], [0.4, 2.81, 6.726], [0.018, 1.221, 10.36], [2.182, 4.626, 6.268], [4.362, 7.226, 13.366], [3.488, 2.682, 15.439], [7.006, 9.18, 5.553], [5.868, 2.868, 6.242], [1.496, 6.551, 8.037], [10.315, 5.756, 6.208], [5.294, 8.481, 12.994], [6.368, 8.009, 11.91], [8.16, 8.385, 6.387], [7.538, 0.964, 11.028], [9.057, 1.608, 11.008], [10.125, 0.452, 6.336], [8.85, 5.644, 6.876], [1.35, 2.12, 10.717], [0.329, 9.528, 6.426], [1.884, 8.216, 10.104], [4.987, 1.571, 8.302], [10.327, 5.737, 16.009], [4.348, 10.744, 14.922], [9.874, 1.693, 7.307], [0.216, 10.173, 10.76], [7.333, 0.312, 12.481], [2.157, 7.042, 5.528], [1.868, 6.175, 12.991], [7.525, 10.062, 13.915], [2.311, 4.472, 11.264], [6.177, 7.835, 9.462], [5.635, 9.435, 7.718], [4.702, 1.822, 6.709], [6.578, 3.609, 8.604], [3.113, 8.473, 7.58], [0.485, 8.579, 10.904], [2.443, 9.219, 14.704], [1.97, 3.516, 8.615], [2.433, 3.272, 10.16], [10.328, 1.296, 8.792], [8.047, 4.34, 6.412], [5.504, 2.626, 9.444], [7.188, 3.207, 7.134], [5.518, 9.542, 6.105], [3.617, 2.502, 22.532], [0.116, 1.032, 23.925], [0.52, 9.731, 13.988], [7.112, 2.502, 22.536], [5.361, 4.989, 24.301], [5.367, 7.43, 24.352], [0.758, 3.535, 13.698], [5.368, 10.239, 24.298], [7.337, 0.632, 15.122], [8.807, 3.862, 20.765], [6.978, 9.167, 18.878], [3.649, 10.789, 20.344], [1.014, 5.922, 18.31], [5.512, 2.444, 18.601], [0.113, 5.03, 22.344], [0.111, 7.753, 22.539], [0.122, 10.281, 22.34], [10.573, 8.615, 15.639], [1.869, 10.236, 24.296], [0.58, 10.041, 17.082], [3.614, 5.03, 22.346], [3.804, 5.023, 20.112], [0.114, 2.504, 22.538], [5.354, 7.928, 19.202], [2.093, 8.612, 17.287], [3.614, 7.751, 22.542], [8.862, 4.989, 24.3], [7.237, 3.781, 18.754], [7.119, 7.749, 22.533], [8.795, 2.522, 19.196], [9.372, 7.135, 15.034], [2.024, 3.947, 20.45], [1.868, 2.178, 24.348], [3.617, 1.032, 23.923], [4.233, 4.503, 16.118], [8.86, 7.434, 24.359], [5.246, 8.19, 17.002], [8.848, 1.131, 20.615], [10.338, 1.077, 18.427], [3.62, 10.276, 22.341], [7.115, 6.283, 23.928], [8.863, 3.619, 22.827], [5.386, 3.834, 20.581], [3.726, 9.375, 18.901], [5.536, 1.101, 20.339], [1.192, 3.521, 16.809], [7.113, 1.034, 23.927], [8.864, 8.869, 22.824], [3.577, 1.989, 19.18], [1.862, 4.986, 24.3], [8.868, 10.242, 24.292], [5.484, 6.375, 20.524], [1.654, 2.365, 18.754], [1.864, 8.867, 22.824], [5.008, 0.775, 17.334], [1.628, 1.066, 20.306], [6.617, 6.488, 18.284], [5.362, 2.182, 24.354], [5.364, 3.621, 22.826], [5.367, 8.867, 22.825], [1.858, 7.428, 24.354], [7.115, 10.279, 22.343], [0.11, 6.282, 23.93], [7.154, 5.24, 20.119], [2.161, 0.788, 17.151], [1.865, 3.62, 22.824], [3.612, 6.281, 23.932], [0.171, 8.943, 18.778], [8.862, 2.182, 24.354], [7.116, 5.027, 22.345], [10.43, 10.316, 20.278], [4.161, 4.265, 18.21], [1.94, 7.89, 19.125], [10.595, 5.251, 20.156], [5.86, 3.116, 16.571], [5.761, 2.486, 13.777], [8.931, 9.249, 13.885], [9.044, 6.188, 19.93], [0.222, 0.763, 15.361], [9.638, 6.011, 13.365], [3.696, 5.659, 12.496], [5.034, 5.915, 11.065], [5.708, 1.708, 15.298], [8.782, 9.182, 20.761], [7.309, 1.243, 18.661], [4.142, 4.605, 13.804], [3.846, 9.792, 16.786], [10.502, 3.656, 18.985], [5.391, 9.19, 20.791], [7.737, 7.363, 16.014], [2.082, 0.804, 13.449], [7.16, 10.408, 20.189], [0.492, 5.022, 12.57], [1.595, 2.32, 15.096], [3.526, 6.818, 19.046], [1.371, 6.613, 20.545], [5.621, 5.852, 15.84], [1.91, 9.095, 20.661], [2.548, 5.572, 16.154]]}, "run_times": ["melt and quench of 2 cells with the learned potential PET-MAD, 64 runs (171 atoms): 4,089 to 6,558 s each on 4 vCPUs (AMD EPYC).", "r²SCAN relaxation, 128 runs (171 atoms): 105 to 1,025 s each on 16 vCPUs (AMD EPYC, Intel Xeon).", "HSE06 single point, 4 runs (171 atoms): 503 to 756 s each on 16 vCPUs (AMD EPYC)."]}